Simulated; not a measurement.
{"material": "amorphous TeO₂", "defect": "Si in place of Te", "method": "These results are calculated by density functional theory, in the hybrid HSE06 unless a key names another functional. The film is modelled by 6 periodic cells, with no surface, which were chosen from 8 for a low energy and a wide gap. First the learned potential PET-MAD-S 1.6 quenched them from the melt at about 50 K/ps, with springs to keep hot anions from pairing. r²SCAN then aged each by keeping whichever of over 100 local disturbances lowered it, and r²SCAN+rVV10 relaxed it to zero stress. Plain r²SCAN then relaxed its atoms once more. Each site is a random Te atom of a cell. The film only relaxes about the defect, and isn't melted or annealed with it, so an impurity that was there during growth may be bonded otherwise. Our plane-wave PAW DFT code relaxed each charge at fixed volume and spin, first in r²SCAN (500 eV) from distorted starts and from the neighbouring charges' structures, and then in HSE06 (450 eV) from the best of those, at Γ. Spin–orbit coupling and zero-point motion are left out. Charged cells have Kumagai and Oba's correction, and vertical levels that of Gake et al., both in our own code, with the film's dielectric constants from perturbation theory in r²SCAN, at Γ in one to three of its cells.", "known_error": "In our tests, mostly on vacancies, H and main-group guests in oxides and nitrides, a site's thermodynamic level in HSE06 moved by 0.05 eV in VASP at the same structures (root mean square), by 0.2 in a cell four times as large, and by 0.2 with 60% more starts, which moved a mean of six sites by 0.1. Most hardly moved, and a few by 1 eV or more. Those starts moved HSE06's vertical levels by 0.4 eV, and formation energies in both HSE06 and r²SCAN by 0.2, apart from two sites in Si₃N₄. Where we compared them, HSE06's gaps of such cells lay from about 1.5 eV under measured ones (SiO₂ and AlN) to about 1 over (Nb₂O₅), so whether a level near an edge is in a real film's gap isn't settled.", "check_against_measurements": "In HSE06, eleven vertical levels in amorphous oxides were 0.9 eV from measured absorption, photoemission and detrapping energies (root mean square), which misses our bar of 0.6, though an absorption also has the attraction that these leave out. The error in a change was 1.2 eV, against 2.1 for predicting none. HSE06's thermodynamic levels in two silicate glasses failed against redox potentials in melts: under 80% of pairs were in order, and changes were worse than predicting none. A melt compensates each charge and these cells don't, and the errors follow the defect's charge, by about 1 eV for each unit.", "definitions": "A level is the Fermi level at which two relaxed charges are equal in energy, whatever barrier lies between them. A vertical level keeps the atoms of its first charge, and has no attraction between electron and hole. Each method's edges are its own highest filled and lowest empty levels of the same cell with nothing added. They can be tail states, and they and the film's own traps can lie on the miscoordinated atoms that a fast quench leaves. U is the level at which a charge gains an electron less that at which it loses one. It is given only at sites where every carrier is on or beside the defect, and the spin on the Si changes in both steps with no bond between anions made or broken, so its mean needn't be the difference of the mean levels. A carrier counts as spread if under about half of it lies in a sphere of 15 atoms' volume. So small a cell can't hold a shallow, hydrogen-like state. A state with no unpaired electron is spin-restricted. Each method has its own state of each charge, which is the lowest that it found, except that one with a spread carrier has to be 0.7 eV lower to count, and one with a carrier trapped elsewhere 0.5 eV. Charges that weren't tried can be lower, as the film itself can trap further carriers. A bond is any contact within 0.45 Å of the covalent radii's sum that no third atom bridges at over 80°. Formation energies have the Fermi level at the method's own valence edge, and exchange atoms with Si and trigonal Te. They leave out what the glass itself gained, where undoing the defect shows a gain. If the Si held all the change, its formal valence would be the charge plus 4. An atom's spin or share is that in its Voronoi cell.", "charges_tried": ["+1", "0", "−1", "−2"], "site": "5 of 6", "place_angstrom": [0.02, 11.86, 3.44], "bonds_of_the_Te_that_was_there_in_r2scan": "O at 1.88, O at 1.92, O at 2.04, O at 2.17 Å", "the_host_cells_atoms_by_number_of_bonds_in_r2scan": {"O": {"1": 1, "2": 65, "3": 2}, "Te": {"3": 4, "4": 25, "5": 5}}, "structure_before_relaxing_made_from_the_r2scan_host": {"lattice_angstrom": [[12.574, 0.032, -0.291], [0.032, 11.665, -0.038], [-0.258, -0.028, 11.181]], "positions_angstrom": {"O1": [0.52, 10.68, 10.92], "O2": [9.91, 9.44, 11.04], "O3": [12.0, 6.35, 7.0], "O4": [8.89, 9.52, 8.34], "O5": [4.93, 3.18, 3.25], "O6": [6.46, -0.12, 7.55], "O7": [4.6, 9.56, 8.52], "O8": [0.68, 1.21, 1.85], "O9": [9.01, 0.64, 2.84], "O10": [11.09, 11.69, 1.12], "O11": [9.61, 11.72, 9.86], "O12": [6.36, 7.55, 6.19], "O13": [-0.22, 10.76, 5.29], "O14": [4.66, 12.08, 9.46], "O15": [1.42, 6.63, 9.07], "O16": [10.98, 7.54, 3.97], "O17": [11.36, 1.47, 5.53], "O18": [5.61, 6.87, 1.09], "O19": [7.03, 4.69, 2.58], "O20": [1.68, 0.6, 4.21], "O21": [7.21, 0.38, 4.92], "O22": [8.12, 9.42, 5.86], "O23": [4.59, 0.65, 3.87], "O24": [3.28, 0.11, 6.55], "O25": [2.53, 8.53, 4.22], "O26": [6.28, 4.88, 5.24], "O27": [0.02, 3.37, 7.54], "O28": [4.79, 9.3, 2.68], "O29": [5.61, 9.98, 0.07], "O30": [5.69, 5.47, 7.79], "O31": [7.09, 2.93, 7.93], "O32": [1.32, 0.84, 9.11], "O33": [3.72, 7.37, 7.41], "O34": [8.34, 7.42, 3.87], "O35": [7.58, 5.13, 9.59], "O36": [7.89, 8.66, 1.48], "O37": [6.65, 11.11, 2.4], "O38": [5.49, 1.29, 0.87], "O39": [0.52, 7.61, 2.52], "O40": [2.51, 8.98, 1.06], "O41": [3.1, 2.18, 10.62], "O42": [5.11, 4.01, 11.7], "O43": [0.84, 6.34, 4.96], "O44": [9.68, 4.63, 2.77], "O45": [0.65, 10.22, 2.67], "O46": [10.0, 9.7, 2.61], "O47": [5.34, 10.16, 5.55], "O48": [10.81, 9.16, 6.41], "O49": [1.93, 9.74, 8.71], "O50": [10.05, 4.81, 7.82], "O51": [2.04, 5.76, 11.63], "O52": [7.14, 1.06, 10.08], "O53": [2.51, 4.11, 2.59], "O54": [10.71, 2.78, 1.19], "O55": [10.77, 4.08, 5.16], "O56": [1.33, 8.16, 6.81], "O57": [4.98, 7.26, 4.18], "O58": [8.3, 6.22, 0.66], "O59": [10.3, 7.45, 8.75], "O60": [10.53, 5.27, -0.52], "O61": [3.19, 4.52, 9.29], "O62": [9.31, 2.81, 9.74], "O63": [8.18, 2.91, 4.42], "O64": [10.93, 11.56, 7.61], "O65": [2.87, 2.57, 7.71], "O66": [3.0, 2.61, 5.1], "O67": [12.52, 3.76, 3.04], "O68": [0.62, 3.38, 0.46], "Te69": [6.67, 8.85, 4.73], "Te70": [9.38, 10.82, 1.13], "Te71": [9.65, 7.74, 2.56], "Te72": [0.66, 9.06, 1.11], "Te73": [5.09, 2.16, 10.44], "Te74": [8.06, 4.77, 4.2], "Te75": [10.74, 3.15, 3.32], "Te76": [2.0, 1.42, 6.29], "Te77": [3.09, 9.16, 7.18], "Te78": [2.12, -0.57, 10.08], "Te79": [0.92, 4.69, 1.84], "Te80": [2.96, 6.22, 10.08], "Te81": [5.95, 10.69, 9.18], "Te82": [5.45, 0.39, 5.89], "Te83": [9.3, 8.22, 6.93], "Te84": [7.28, 1.23, 3.2], "Te85": [7.06, 7.59, 0.18], "Te86": [10.67, 11.23, 5.78], "Te87": [1.27, 6.26, 6.94], "Te88": [11.96, 1.75, 0.25], "Te89": [10.88, 2.98, 6.72], "Te90": [5.0, 6.13, 6.02], "Te91": [8.67, 4.44, 11.09], "Te92": [3.6, 7.85, 2.86], "Te93": [8.45, 1.45, 8.8], "Te94": [11.26, 5.83, 8.82], "Te95": [3.37, 2.03, 3.28], "Te96": [0.31, 8.09, 4.4], "Te97": [7.46, 4.74, 7.73], "Te98": [5.14, 4.82, 2.17], "Te99": [10.5, 10.14, 9.27], "Te100": [1.91, 2.93, 9.31], "Te101": [4.96, 10.93, 1.55], "Si102": [0.02, 11.86, 3.44]}}, "gap_in_hse06_ev": 3.88, "gap_in_r2scan_ev": 3.06, "levels": [{"charges": "+1/0", "above_valence_edge_in_hse06_ev": 0.75, "below_conduction_edge_in_hse06_ev": 3.13, "above_valence_edge_in_r2scan_ev": 0.35, "notes_on_hse06": ["Here a carrier lies mainly on the film's atoms beyond the defect's first neighbours at charge +1, in a trap that the film has anyway or that the defect made."]}, {"charges": "0/−1", "above_valence_edge_in_hse06_ev": 2.92, "below_conduction_edge_in_hse06_ev": 0.95, "above_valence_edge_in_r2scan_ev": 2.33, "notes_on_hse06": ["Here a carrier lies mainly on the film's atoms beyond the defect's first neighbours at charge −1, in a trap that the film has anyway or that the defect made."]}, {"charges": "−1/−2", "above_valence_edge_in_hse06_ev": 1.97, "below_conduction_edge_in_hse06_ev": 1.91, "above_valence_edge_in_r2scan_ev": 1.5, "notes_on_hse06": ["Here a carrier lies mainly on the film's atoms beyond the defect's first neighbours at charge −1 and −2, in a trap that the film has anyway or that the defect made."]}, {"charges": "0/−2", "above_valence_edge_in_hse06_ev": 2.45, "below_conduction_edge_in_hse06_ev": 1.43, "above_valence_edge_in_r2scan_ev": 1.92, "notes_on_hse06": ["Here a carrier lies mainly on the film's atoms beyond the defect's first neighbours at charge −2, in a trap that the film has anyway or that the defect made."]}], "states_in_hse06": [{"charge": "+1", "unpaired_electrons": 1, "carriers": "some trapped elsewhere in the film", "lowest_of_the_charges_tried_at_fermi_levels": "below 0.75 eV", "formation_energy_in_r2scan_ev": -6.16, "correction_included_in_hse06_ev": -0.17, "bonds_of_the_added_Si": "O at 1.61, O at 1.62, O at 1.62, O at 1.62 Å", "atoms_with_most_spin": [{"atom": "Te76", "spin": 0.29, "from_the_added_atom_angstrom": 3.6, "bonds": "O at 1.80, O at 2.04, O at 2.05, O at 2.05, O at 2.11 Å"}, {"atom": "O13", "spin": 0.18, "from_the_added_atom_angstrom": 3.8, "bonds": "Te at 1.92, Te at 2.04 Å"}, {"atom": "O65", "spin": 0.16, "from_the_added_atom_angstrom": 5.7, "bonds": "Te at 1.89, Te at 2.11 Å"}, {"atom": "O66", "spin": 0.14, "from_the_added_atom_angstrom": 4.2, "bonds": "Te at 1.89, Te at 2.05 Å"}], "unpaired_electrons_tried_in_either_method": [1], "starts": {"HSE06": 3, "r²SCAN": 12}, "largest_force_ev_per_angstrom": 0.023, "relaxed_positions_of_atoms_that_moved_over_0.15_angstrom": {"O1": [0.52, 9.74, 10.79], "O2": [10.34, 9.59, 11.7], "O3": [12.18, 6.76, 7.35], "O4": [8.5, 9.9, 9.56], "O5": [4.76, 3.16, 2.94], "O6": [5.98, 0.34, 7.7], "O7": [4.07, 10.29, 8.54], "O8": [0.21, 0.68, 1.05], "O9": [8.84, 0.8, 3.15], "O10": [11.07, 11.57, 2.52], "O11": [10.07, 12.19, 10.53], "O12": [6.76, 7.43, 6.14], "O13": [0.21, 11.2, 6.19], "O14": [5.91, 11.54, 10.23], "O15": [1.66, 5.8, 9.01], "O16": [10.72, 8.03, 4.67], "O17": [11.54, 1.84, 5.42], "O18": [5.65, 6.73, 0.74], "O19": [6.98, 4.54, 2.43], "O20": [0.88, 0.67, 3.62], "O21": [6.89, 0.59, 5.07], "O22": [8.36, 9.35, 5.67], "O23": [4.21, 0.5, 3.11], "O24": [2.8, -0.49, 5.51], "O25": [2.28, 8.28, 4.13], "O26": [6.16, 4.99, 5.01], "O27": [-0.17, 3.8, 7.48], "O28": [4.53, 9.45, 2.77], "O29": [5.77, 9.07, -0.67], "O30": [6.02, 5.42, 7.84], "O31": [7.54, 2.93, 8.17], "O32": [1.3, -0.06, 9.08], "O33": [4.57, 7.76, 7.66], "O34": [7.89, 7.28, 3.54], "O35": [7.84, 5.2, 9.76], "O36": [7.76, 8.65, 1.1], "O38": [5.34, 1.4, 0.97], "O39": [-0.1, 7.61, 2.91], "O40": [2.33, 8.26, 1.32], "O41": [3.36, 1.16, 10.09], "O42": [5.22, 3.92, 11.38], "O43": [0.41, 6.25, 5.13], "O44": [9.7, 4.63, 2.44], "O45": [0.63, 10.07, 2.33], "O46": [9.19, 9.69, 2.94], "O47": [5.5, 10.04, 5.91], "O48": [10.76, 9.74, 6.93], "O49": [2.03, 8.86, 8.83], "O50": [10.06, 5.38, 8.12], "O51": [2.66, 5.11, 11.49], "O52": [7.46, 1.9, 10.78], "O53": [2.47, 4.23, 2.68], "O54": [10.79, 2.7, 1.0], "O55": [10.75, 4.3, 4.87], "O56": [2.12, 7.33, 6.69], "O57": [4.92, 7.62, 4.57], "O58": [8.42, 6.31, 0.86], "O59": [10.38, 7.85, 9.36], "O60": [10.76, 5.41, -0.21], "O61": [3.26, 3.56, 9.01], "O62": [9.8, 2.89, 9.61], "O63": [8.02, 2.96, 4.41], "O64": [10.61, 12.45, 7.57], "O65": [2.52, 1.6, 7.26], "O66": [2.78, 2.24, 4.64], "O67": [12.5, 4.17, 2.71], "O68": [0.84, 3.31, 0.44], "Te70": [9.41, 11.09, 1.72], "Te71": [9.11, 7.81, 2.22], "Te72": [0.47, 8.56, 1.19], "Te73": [5.45, 1.83, 10.38], "Te74": [7.83, 4.83, 4.13], "Te75": [10.9, 3.32, 3.09], "Te76": [1.59, 0.83, 5.53], "Te77": [3.12, 8.9, 7.22], "Te78": [2.15, -1.35, 10.1], "Te79": [1.1, 4.77, 1.51], "Te80": [3.3, 5.28, 9.75], "Te81": [5.94, 10.19, 8.93], "Te82": [5.21, 0.26, 6.02], "Te83": [9.8, 8.27, 6.27], "Te84": [7.1, 1.45, 3.38], "Te85": [6.95, 7.56, -0.28], "Te86": [10.9, 11.61, 5.97], "Te87": [1.08, 5.73, 6.98], "Te88": [11.74, 1.93, -0.41], "Te89": [10.82, 3.26, 6.48], "Te90": [5.19, 6.28, 6.27], "Te91": [8.89, 4.59, 11.46], "Te93": [8.61, 1.49, 9.29], "Te94": [11.32, 6.21, 9.17], "Te95": [3.11, 2.25, 2.78], "Te96": [0.3, 8.05, 4.68], "Te97": [7.85, 4.76, 7.96], "Te98": [5.15, 4.81, 1.79], "Te99": [10.3, 9.85, 9.78], "Te100": [2.0, 1.92, 9.05], "Te101": [4.97, 11.15, 1.64], "Si102": [0.07, 11.59, 2.42]}}, {"charge": "0", "unpaired_electrons": 0, "lowest_of_the_charges_tried_at_fermi_levels": "above 0.75 eV and below 2.45 eV", "formation_energy_in_r2scan_ev": -5.81, "bonds_of_the_added_Si": "O at 1.61, O at 1.61, O at 1.63, O at 1.63 Å", "unpaired_electrons_tried_in_either_method": [0], "starts": {"HSE06": 1, "r²SCAN": 13}, "largest_force_ev_per_angstrom": 0.018, "relaxed_positions_of_atoms_that_moved_over_0.15_angstrom": {"O1": [0.52, 9.65, 10.76], "O2": [10.33, 9.64, 11.69], "O3": [12.19, 6.82, 7.4], "O4": [8.49, 9.98, 9.54], "O5": [4.8, 3.14, 2.89], "O6": [5.83, 0.28, 7.65], "O7": [4.01, 10.21, 8.49], "O8": [0.16, 0.67, 0.97], "O9": [8.83, 0.74, 3.22], "O10": [11.08, 11.56, 2.52], "O11": [10.08, 12.21, 10.46], "O12": [6.78, 7.41, 6.08], "O13": [0.02, 11.06, 5.99], "O14": [5.89, 11.49, 10.17], "O15": [1.48, 5.49, 9.05], "O16": [10.69, 8.1, 4.76], "O17": [11.23, 1.73, 5.19], "O18": [5.64, 6.7, 0.66], "O19": [7.0, 4.55, 2.43], "O20": [0.9, 0.73, 3.54], "O21": [6.79, 0.63, 5.08], "O22": [8.29, 9.38, 5.66], "O23": [4.21, 0.44, 3.08], "O24": [2.71, -0.49, 5.53], "O25": [2.24, 8.28, 4.2], "O26": [6.18, 4.96, 5.0], "O27": [-0.24, 3.44, 7.48], "O28": [4.48, 9.39, 2.75], "O29": [5.76, 9.02, -0.76], "O30": [6.11, 5.43, 7.84], "O31": [7.4, 2.86, 8.22], "O32": [1.37, -0.16, 9.06], "O33": [4.68, 7.8, 7.62], "O34": [7.89, 7.25, 3.49], "O35": [7.85, 5.14, 9.78], "O36": [7.75, 8.63, 1.04], "O39": [-0.21, 7.71, 2.97], "O40": [2.25, 8.18, 1.37], "O41": [3.4, 1.1, 10.21], "O42": [5.25, 3.88, 11.39], "O43": [0.41, 6.35, 5.18], "O44": [9.7, 4.66, 2.46], "O45": [0.66, 10.11, 2.28], "O46": [9.18, 9.66, 2.9], "O47": [5.4, 10.03, 5.82], "O48": [10.59, 9.73, 7.06], "O49": [2.06, 8.7, 8.87], "O50": [10.08, 5.43, 8.16], "O51": [2.67, 5.1, 11.51], "O52": [7.48, 1.81, 10.8], "O53": [2.47, 4.22, 2.7], "O54": [10.78, 2.74, 0.92], "O55": [10.78, 4.23, 4.9], "O56": [2.38, 6.95, 6.91], "O57": [4.88, 7.6, 4.59], "O58": [8.41, 6.29, 0.83], "O59": [10.29, 7.88, 9.42], "O60": [10.75, 5.4, -0.19], "O61": [3.38, 3.51, 9.11], "O62": [9.74, 2.89, 9.51], "O63": [8.04, 2.95, 4.39], "O64": [10.6, 12.54, 7.41], "O65": [2.83, 1.51, 7.36], "O66": [2.88, 2.2, 4.6], "O67": [12.49, 4.23, 2.74], "O68": [0.85, 3.28, 0.48], "Te70": [9.41, 11.09, 1.72], "Te71": [9.09, 7.78, 2.16], "Te72": [0.42, 8.57, 1.21], "Te73": [5.44, 1.78, 10.38], "Te74": [7.85, 4.83, 4.12], "Te75": [10.9, 3.35, 3.15], "Te76": [1.52, 0.88, 5.52], "Te77": [3.11, 8.76, 7.24], "Te78": [2.17, -1.45, 10.1], "Te79": [1.1, 4.76, 1.54], "Te80": [3.21, 5.26, 9.74], "Te81": [5.9, 10.17, 8.84], "Te82": [5.04, 0.25, 5.97], "Te83": [9.68, 8.28, 6.32], "Te84": [7.1, 1.43, 3.4], "Te85": [6.94, 7.53, -0.35], "Te86": [10.79, 11.53, 5.84], "Te87": [0.96, 5.67, 6.99], "Te88": [11.75, 1.97, -0.45], "Te89": [10.72, 3.02, 6.51], "Te90": [5.23, 6.24, 6.27], "Te91": [8.89, 4.54, 11.48], "Te93": [8.58, 1.44, 9.29], "Te94": [11.29, 6.27, 9.24], "Te95": [3.14, 2.23, 2.77], "Te96": [0.23, 8.15, 4.73], "Te97": [7.88, 4.65, 7.99], "Te98": [5.17, 4.78, 1.78], "Te99": [10.29, 9.89, 9.76], "Te100": [2.14, 1.85, 9.02], "Te101": [5.0, 11.11, 1.63], "Si102": [0.08, 11.63, 2.38]}}, {"charge": "−1", "unpaired_electrons": 1, "carriers": "some trapped elsewhere in the film", "formation_energy_in_r2scan_ev": -3.48, "correction_included_in_hse06_ev": 0.22, "bonds_of_the_added_Si": "O at 1.60, O at 1.61, O at 1.62, O at 1.63 Å", "atoms_with_most_spin": [{"atom": "Te74", "spin": 0.53, "from_the_added_atom_angstrom": 7.2, "bonds": "O at 1.90, O at 1.91 Å"}, {"atom": "O19", "spin": 0.11, "from_the_added_atom_angstrom": 7.0, "bonds": "Te at 1.85 Å"}], "unpaired_electrons_tried_in_either_method": [1], "starts": {"HSE06": 2, "r²SCAN": 25}, "largest_force_ev_per_angstrom": 0.037, "relaxed_positions_of_atoms_that_moved_over_0.15_angstrom": {"O1": [0.46, 9.84, 10.83], "O2": [10.28, 9.67, 11.78], "O3": [12.0, 6.56, 7.26], "O4": [8.41, 10.03, 9.65], "O5": [4.76, 3.14, 3.0], "O6": [5.85, 0.37, 7.73], "O7": [4.04, 10.24, 8.67], "O8": [0.26, 0.64, 1.09], "O9": [8.82, 0.85, 3.28], "O10": [11.07, 11.66, 2.58], "O11": [10.12, 12.03, 10.47], "O12": [6.57, 7.46, 6.2], "O13": [0.1, 11.02, 6.0], "O14": [5.88, 11.65, 10.24], "O15": [1.66, 5.93, 8.89], "O16": [10.62, 8.03, 4.69], "O17": [11.36, 1.73, 5.2], "O18": [5.7, 6.78, 0.74], "O19": [7.09, 4.24, 2.26], "O20": [0.95, 0.59, 3.64], "O21": [6.78, 0.52, 5.12], "O22": [8.27, 9.31, 5.82], "O23": [4.25, 0.5, 3.09], "O24": [2.77, -0.46, 5.59], "O25": [2.31, 8.21, 4.08], "O26": [6.08, 5.05, 4.9], "O27": [-0.09, 3.59, 7.31], "O28": [4.49, 9.49, 2.66], "O29": [5.84, 9.16, -0.58], "O30": [5.85, 5.33, 7.75], "O31": [7.78, 3.2, 7.98], "O32": [1.39, -0.04, 9.12], "O33": [4.31, 7.62, 7.69], "O34": [7.86, 7.39, 3.74], "O35": [7.7, 5.26, 9.88], "O36": [7.77, 8.71, 1.28], "O38": [5.49, 1.48, 1.01], "O39": [-0.07, 7.52, 2.83], "O40": [2.29, 8.34, 1.27], "O41": [3.34, 1.31, 10.35], "O42": [4.88, 3.92, 11.39], "O43": [0.41, 6.2, 5.03], "O44": [9.99, 4.73, 2.36], "O45": [0.5, 10.0, 2.38], "O46": [9.21, 9.79, 3.07], "O47": [5.32, 10.05, 5.99], "O48": [10.7, 9.69, 6.98], "O49": [1.98, 8.85, 8.93], "O50": [9.98, 5.15, 8.2], "O51": [2.25, 5.39, 11.47], "O52": [7.45, 2.12, 10.61], "O54": [10.76, 2.54, 0.96], "O55": [10.71, 4.2, 4.84], "O56": [1.78, 7.53, 6.66], "O57": [4.9, 7.64, 4.44], "O58": [8.46, 6.37, 1.04], "O59": [10.31, 7.72, 9.28], "O60": [10.73, 5.44, -0.16], "O61": [3.21, 3.7, 9.15], "O62": [9.94, 2.81, 9.59], "O63": [7.96, 2.91, 4.68], "O64": [10.68, 12.43, 7.44], "O65": [2.93, 1.59, 7.46], "O66": [2.81, 2.22, 4.61], "O67": [12.62, 3.71, 2.8], "O68": [0.77, 3.29, 0.39], "Te70": [9.38, 11.17, 1.83], "Te71": [9.11, 7.89, 2.42], "Te72": [0.42, 8.56, 1.15], "Te73": [5.32, 1.96, 10.4], "Te74": [7.93, 4.81, 4.54], "Te75": [10.86, 3.2, 3.11], "Te76": [1.5, 0.86, 5.55], "Te77": [3.01, 8.92, 7.3], "Te78": [2.14, -1.34, 10.19], "Te79": [0.99, 4.69, 1.58], "Te80": [3.19, 5.42, 9.87], "Te81": [5.92, 10.28, 8.97], "Te82": [5.02, 0.27, 6.06], "Te83": [9.75, 8.21, 6.32], "Te84": [7.06, 1.49, 3.52], "Te85": [7.02, 7.66, -0.18], "Te86": [10.85, 11.46, 5.87], "Te87": [1.02, 5.75, 6.94], "Te88": [11.79, 1.85, -0.42], "Te89": [10.83, 3.07, 6.45], "Te90": [5.08, 6.21, 6.25], "Te91": [8.91, 4.65, 11.7], "Te93": [8.52, 1.73, 9.13], "Te94": [11.23, 6.13, 9.21], "Te95": [3.11, 2.24, 2.79], "Te96": [0.38, 8.01, 4.59], "Te97": [7.89, 5.1, 8.06], "Te98": [5.33, 4.71, 1.91], "Te99": [10.21, 10.08, 9.89], "Te100": [2.1, 1.97, 9.04], "Te101": [5.05, 11.22, 1.59], "Si102": [0.07, 11.57, 2.46]}}, {"charge": "−2", "unpaired_electrons": 0, "carriers": "some trapped elsewhere in the film", "lowest_of_the_charges_tried_at_fermi_levels": "above 2.45 eV", "formation_energy_in_r2scan_ev": -1.97, "correction_included_in_hse06_ev": 0.55, "bonds_of_the_added_Si": "O at 1.60, O at 1.61, O at 1.63, O at 1.63 Å", "trapped_pairs": [{"what": "a pair of electrons", "mainly_on": [{"atom": "Te74", "share": 0.44, "from_the_added_atom_angstrom": 7.2, "bonds": "O at 1.95, O at 1.96 Å"}]}], "unpaired_electrons_tried_in_either_method": [0, 2], "starts": {"HSE06": 1, "r²SCAN": 36}, "largest_force_ev_per_angstrom": 0.039, "relaxed_positions_of_atoms_that_moved_over_0.15_angstrom": {"O1": [0.46, 9.87, 10.82], "O2": [10.28, 9.64, 11.8], "O3": [12.02, 6.54, 7.22], "O4": [8.4, 10.05, 9.69], "O5": [4.81, 3.2, 3.04], "O6": [5.82, 0.42, 7.73], "O7": [4.05, 10.29, 8.68], "O8": [0.31, 0.61, 1.1], "O9": [8.88, 0.87, 3.34], "O10": [11.12, 11.65, 2.62], "O11": [10.16, 12.0, 10.51], "O12": [6.6, 7.46, 6.21], "O13": [0.16, 11.03, 5.97], "O14": [5.87, 11.74, 10.23], "O15": [1.67, 6.03, 8.9], "O16": [10.72, 8.03, 4.65], "O17": [11.36, 1.72, 5.19], "O18": [5.7, 6.85, 0.71], "O19": [7.17, 4.05, 1.93], "O20": [1.04, 0.55, 3.62], "O21": [6.82, 0.39, 5.11], "O22": [8.37, 9.25, 5.84], "O23": [4.32, 0.52, 3.1], "O24": [2.81, -0.4, 5.63], "O25": [2.45, 8.19, 4.08], "O26": [6.12, 5.01, 4.98], "O27": [-0.05, 3.52, 7.34], "O28": [4.6, 9.51, 2.65], "O29": [5.89, 9.24, -0.58], "O30": [5.88, 5.33, 7.75], "O31": [7.82, 3.37, 8.0], "O32": [1.37, 0.0, 9.11], "O33": [4.33, 7.64, 7.74], "O34": [7.9, 7.45, 3.76], "O35": [7.72, 5.24, 10.01], "O36": [7.8, 8.75, 1.3], "O37": [6.8, 11.3, 2.37], "O38": [5.45, 1.55, 1.0], "O39": [0.1, 7.47, 2.8], "O40": [2.38, 8.44, 1.23], "O41": [3.31, 1.34, 10.32], "O42": [4.67, 3.98, 11.41], "O43": [0.53, 6.19, 5.01], "O44": [10.21, 4.85, 2.32], "O45": [0.51, 9.97, 2.39], "O46": [9.22, 9.82, 3.09], "O47": [5.29, 10.06, 6.02], "O48": [10.8, 9.65, 6.96], "O49": [1.99, 8.9, 8.94], "O50": [10.02, 5.1, 8.21], "O51": [2.05, 5.49, 11.49], "O52": [7.4, 2.22, 10.58], "O54": [10.79, 2.45, 1.04], "O55": [10.68, 4.21, 4.92], "O56": [1.81, 7.55, 6.65], "O57": [5.05, 7.59, 4.32], "O58": [8.45, 6.4, 1.11], "O59": [10.3, 7.71, 9.22], "O60": [10.72, 5.53, -0.19], "O61": [3.12, 3.77, 9.18], "O62": [9.95, 2.83, 9.67], "O63": [7.95, 2.79, 4.97], "O64": [10.76, 12.4, 7.44], "O65": [2.86, 1.68, 7.47], "O66": [2.85, 2.24, 4.6], "O67": [12.64, 3.59, 2.91], "O68": [0.76, 3.27, 0.46], "Te70": [9.42, 11.21, 1.87], "Te71": [9.15, 7.91, 2.42], "Te72": [0.51, 8.55, 1.12], "Te73": [5.25, 2.02, 10.39], "Te74": [8.06, 4.73, 4.9], "Te75": [10.82, 3.26, 3.14], "Te76": [1.52, 0.9, 5.53], "Te77": [3.07, 8.93, 7.32], "Te78": [2.14, -1.29, 10.19], "Te79": [0.94, 4.66, 1.67], "Te80": [3.12, 5.47, 9.97], "Te81": [5.94, 10.37, 8.96], "Te82": [5.02, 0.26, 6.03], "Te83": [9.87, 8.16, 6.3], "Te84": [7.14, 1.53, 3.64], "Te85": [7.04, 7.74, -0.18], "Te86": [10.9, 11.43, 5.87], "Te87": [1.07, 5.78, 6.96], "Te88": [11.8, 1.82, -0.37], "Te89": [10.86, 3.02, 6.5], "Te90": [5.14, 6.17, 6.23], "Te91": [8.9, 4.69, 11.72], "Te92": [3.78, 7.86, 2.77], "Te93": [8.48, 1.89, 9.1], "Te94": [11.23, 6.13, 9.22], "Te95": [3.18, 2.27, 2.79], "Te96": [0.52, 8.0, 4.56], "Te97": [7.94, 5.29, 8.14], "Te98": [5.47, 4.69, 1.9], "Te99": [10.21, 10.09, 9.93], "Te100": [2.03, 2.02, 9.05], "Te101": [5.11, 11.27, 1.59], "Si102": [0.12, 11.54, 2.47]}}]}